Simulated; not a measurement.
{"formula": "Cd2Sn2Sb3P", "space_group": "C2", "property": "infrared spectrum", "method": {"name": "r²SCAN+rVV10, from the harmonic vibrations at Γ and the Born charges, with the response to a field in r²SCAN", "program": "dft", "known_error": "In our tests of r²SCAN on 200 measured infrared and Raman lines of 41 crystals, half of the frequencies were within 1.6% and nine in ten within 7%, soft ones worst, but no intensity was compared with a measurement."}, "notes": ["By symmetry, the optical modes are 10A + 11B, seen in both Raman and infrared spectra.", "Only a few kinds of bond are examined in naming a mode's motion, so it may also stretch others.", "The lines are at their harmonic, transverse frequencies. Stability away from Γ wasn't calculated. Intensities are areas, averaged over directions and for a mole of the formula as it's written. A relative one has the largest as 100. Brackets give the direction of the field that is absorbed. Only the main shares of the kinetic energy are given."], "caution": "Some of these results are doubtful; see the notes after them.", "structure": {"cell": {"a": 13.976, "b": 6.402, "c": 6.34, "beta": 116.14}, "sites": [["Cd", "4c", 0.1145, 0, 0.841], ["Sn", "4c", 0.121, 0.4638, 0.3845], ["Sb", "2a", 0, 0.7268, 0], ["Sb", "4c", 0.2497, 0.7253, 0.758], ["P", "2b", 0, 0.2407, 0.5]], "relaxed_in": "r²SCAN+rVV10", "starting_structure": "a calculated one from the Open Quantum Materials Database"}, "values": {"infrared_active_lines": 21, "strongest_line_cm-1": null}, "ground_state": {"method": "r²SCAN+rVV10", "program": "dft", "energy_above_hull_meV_per_atom": 17, "magnetic_order": "none"}, "notes_on_the_results": {"notes": ["In r²SCAN+rVV10 the gap is only 0.08 eV, under our limit of 0.1 eV, below which the response to a field may not be converged. So the spectrum's numbers are only as calculated, and none but the number of lines counts as a value.", "The Born charges, as means over directions and each element's atoms, are 2.10 for Cd, 2.09 for Sn, −1.79 for Sb and −3.02 for P. A line's dipole needn't follow from the mean Born charges, since their principal values run from −2.26 to −1.07 for Sb.", "The highest longitudinal wave lies at 316 cm⁻¹.", "Spin–orbit coupling closes the gap in r²SCAN+rVV10, so these values, which leave it out, may be far off.", "The remaining notes are on the crystal's structure and ground state.", "In r²SCAN+rVV10, a gap as narrow as this crystal's is often half the real one, or less."]}, "run_times": {"this_property": ["r²SCAN+rVV10 finite-difference Γ-point phonons with their ground state (8 atoms, 147 k-points): 2.6 min on 16 vCPUs (AMD EPYC).", "r²SCAN DFPT permittivity and Born charges with their ground state (8 atoms, 147 k-points, 245-point k-mesh for the density and further k-points of its own for the field's response): 4.5 min on 16 vCPUs (AMD EPYC).", "Together these used 1.9 vCPU-hours."]}}